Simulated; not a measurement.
{"formula": "SrFeOSe", "space_group": "Pnma", "property": "band gap", "method": {"name": "HSE06, without phonons or spin–orbit coupling", "program": "dft", "known_error": "In our tests on 44 magnetic insulators of 3d metals, HSE06 missed the measured gap, mostly an edge of absorption, by 0.7 eV on average, and was usually too wide."}, "notes": ["Excitations within a partly filled d shell can absorb light far below this gap.", "Coordinates of k are in the reciprocal axes of the conventional cell.", "The remaining notes are on the crystal's structure and ground state.", "r²SCAN can choose the wrong magnetic order, or give one to a crystal that really has none.", "r²SCAN puts the magnetic metals Cr, Fe and Co too low in energy beside many of their compounds, so this crystal's energy above the hull may be too high."], "values": {"band_gap_eV": 2.74, "gap_type": "indirect", "valence_top_at": "zone-boundary point k = (0.5, 0, 0)", "conduction_bottom_at": "Γ", "least_direct_gap_eV": 2.84, "least_direct_gap_at": "Γ"}, "structure": {"cell": {"a": 6.147, "b": 4.152, "c": 13.07}, "sites": [["Sr", "4c", 0.2445, 0.25, 0.0878], ["Fe", "4c", 0.1358, 0.25, 0.7974], ["O", "4c", 0.3293, 0.25, 0.6849], ["Se", "4c", 0.2438, 0.25, 0.401]], "relaxed_in": "r²SCAN", "starting_structure": "a calculated one from the Open Quantum Materials Database"}, "ground_state": {"method": "r²SCAN", "program": "dft", "energy_above_hull_meV_per_atom": 77, "band_gap_eV": 1.33, "magnetic_order": "antiferromagnetic"}, "run_times": {"this_property": ["HSE06 single point with band energies (16 atoms, 30 k-points, bands at 8 k-points, spin-polarised): 2.3 min on 16 vCPUs (Intel Xeon)."]}}